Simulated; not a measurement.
{"formula": "Sr2Cu2TeO6Br2", "space_group": "P2_1/c", "property": "Bader charges", "method": {"name": "r²SCAN+U (U = 3 eV on Cu), with Bader's analysis of the density", "program": "our DFT code", "known_error": "In our tests on over 100 crystals, our DFT code's and VASP's mean charges of an element differed by 0.01 e in the median, and by about 0.3 e at most, in perchlorates, where our DFT code's match a calculation with all the electrons."}, "notes": ["A Bader charge is not an oxidation state: in a salt it's usually smaller, and in an alloy it also counts how the atoms share the space.", "Our own script averages the atoms' charges, and gives any maximum of the density on a bond between two like atoms of a non-metal or metalloid to those atoms.", "The values leave out spin–orbit coupling.", "The remaining notes are on the crystal's structure and ground state.", "In our tests on ten oxides and oxychlorides of divalent Cu, the gap in r²SCAN with a U missed measured ones by 0.4 eV on average, and was from 1.0 too narrow to 0.4 too wide.", "r²SCAN+U can choose the wrong magnetic order, or give one to a crystal that really has none."], "structure": {"cell": {"a": 9.47, "b": 5.205, "c": 9.401, "beta": 95.13}, "sites": [["Sr", "4e", 0.276, 0.103, 0.6824], ["Cu", "4e", 0.0801, 0.5159, 0.865], ["Te", "2a", 0, 0, 0], ["Br", "4e", 0.3874, 0.6126, 0.8368], ["O", "4e", 0.0342, 0.164, 0.1861], ["O", "4e", 0.1159, 0.7032, 0.0461], ["O", "4e", 0.1623, 0.1877, 0.9421]], "relaxed_in": "r²SCAN+U (U = 3 eV on Cu)", "starting_structure": "a measured one from the Crystallography Open Database"}, "values": {"mean_charges_e": {"Sr": 1.66, "Cu": 1.18, "Te": 3.39, "Br": -0.79, "O": -1.25}, "mean_basin_volumes_Å3": {"Sr": 18.8, "Cu": 9.8, "Te": 8.5, "Br": 39.8, "O": 13.5}}, "ground_state": {"method": "r²SCAN+U", "program": "our DFT code", "energy_above_hull_meV_per_atom": 0, "magnetic_order": "antiferromagnetic"}, "notes_on_the_results": {"notes": ["The basins leave out 2% of the cell, where the density is under 0.001 electrons per bohr³."]}, "run_times": {"this_property": ["Our DFT code, r²SCAN+U single point with Bader charges (26 atoms, 80 k-points, spin-polarised): 93 s on 16 vCPUs (AMD EPYC)."]}}